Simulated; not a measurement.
{"formula": "ScTaO4", "space_group": "P2/c", "property": "point defect", "of": {"defect": "interstitial O"}, "method": {"name": "HSE06 supercell at one k-point, with the atoms relaxed from where r²SCAN left them after a search in PBEsol, and corrected for its size, with r²SCAN's changes of energy in a larger supercell of 240 atoms", "program": "VASP 6.6.1, with our DFT code for the band gap and the permittivities, and pydefect 0.10.1 for the correction", "known_error": "This sort of defect wasn't checked systematically, but donors' levels deeper than 0.1 eV were 0.3 eV from measured ones on average, and anion vacancies' 0.5 eV; those tests had no larger supercell and no relaxation in the hybrid."}, "notes": ["Charges from +4 to −2 were calculated, in a supercell of 96 atoms whose images lie 11.2 Å apart. There, at one mean-value k-point, away from Γ, VASP relaxed 44 defect structures with PBEsol, and then, with r²SCAN, the best at each charge that the defect held. A relaxation stops, often at its first step in the second functional, once it is predicted to gain under 4 meV more in the first or 8 meV in the second, and that gain is counted. One that runs out of steps may have up to 50 meV left. The size correction (after Kumagai and Oba) uses a static permittivity of 19 to 28 by axis.", "Each charge's spin was chosen in PBEsol, at a k-point that splits degenerate levels, so a higher one may be the true one. Only its likeliest places were calculated, so a lower one may have been missed. Only the nearest neighbours are listed, so longer bonds may be left out.", "The remaining notes are on the crystal's structure and ground state.", "In a wide-gap oxide of Ti, V, Nb, Ta, Mo or W, the gap in r²SCAN is typically 0 to 15% below the measured edge of absorption, by our tests."], "caution": "Some of these results are doubtful; see the notes after them.", "structure": {"cell": {"a": 4.806, "b": 5.69, "c": 5.111, "beta": 91.41}, "sites": [["Sc", "2e", 0, 0.177, 0.25], ["Ta", "2f", 0.5, 0.6777, 0.25], ["O", "4g", 0.2358, 0.1159, 0.5944], ["O", "4g", 0.2824, 0.3932, 0.0646]], "relaxed_in": "r²SCAN", "starting_structure": "a calculated one from the Materials Project"}, "values": {"host_band_gap_eV": 5.82, "stable_charges": null, "transition_levels": [{"charges": "+3/+2", "above_valence_band_eV": 0.41, "below_conduction_band_eV": 5.41}, {"charges": "+2/+1", "above_valence_band_eV": 1.02, "below_conduction_band_eV": 4.8}, {"charges": "+1/0", "above_valence_band_eV": 1.07, "below_conduction_band_eV": 4.75}, {"charges": "0/-2", "above_valence_band_eV": 2.76, "below_conduction_band_eV": 3.06}], "capture_of_a_carrier": {"charge_before": 1, "captures": "electron", "zero_phonon_line_eV": 4.75, "relaxation_energy_eV": 1.51, "mean_phonon_energy_meV": 77, "huang_rhys_factor": 19.7, "classical_barrier_to_nonradiative_capture_eV": 1.73, "emission_peak_if_radiative_eV": 3.24, "emission_width_at_300_K_eV": 0.85}}, "ground_state": {"method": "r²SCAN", "program": "our DFT code", "energy_above_hull_meV_per_atom": 0, "magnetic_order": "none"}, "notes_on_the_results": {"notes": ["VASP then relaxed the perfect cell and eight of the defect's structures in HSE06, on the same lattice. The perfect cell's atoms moved by up to 0.01 Å, which gained 0.06 eV, and the defect's structures were given the same moves beforehand. The valence-band top is the perfect cell's highest level, moved by r²SCAN's step from its k-point to the true top. The gap of 5.82 eV is HSE06's by our DFT code on r²SCAN's structure, plus the 0.02 eV by which relaxing widened it at the cell's k-point. These values leave out spin–orbit coupling, which hardly changes the ground state's gap.", "The study in r²SCAN has these doubts. A separate search, for the crystal's doping limits, found this defect lower in the first supercell, with a formation energy at the valence-band top of 13.53 eV at a charge of −3. So which charges are stable isn't settled, nor is any level or energy that this undercuts. The hybrid started only from its structures, so a level beside a charge of −3 isn't settled here either.", "With r²SCAN, VASP also relaxed the states that are stable or nearly so in a larger supercell, of 240 atoms whose images lie 15.4 Å apart, and corrected them likewise. That changed their energies by −0.11 eV at +3, +0.01 eV at +2, −0.02 eV at +1, −0.01 eV at 0, 0.00 eV at −1 and −0.01 eV at −2. HSE06 wasn't run in that cell, and its energies at those charges are given the same changes. A still larger cell might move a level by up to as much again, either way.", "As the Fermi level rises through the gap, the defect's charge seems to go from +3 to +2, then +1, then 0, then −2. (+3/+2) lies 0.41 eV above the valence-band top and 5.41 eV below the conduction-band bottom. (+2/+1) lies 1.02 eV above the valence-band top and 4.80 eV below the conduction-band bottom. (+1/0) lies 1.07 eV above the valence-band top and 4.75 eV below the conduction-band bottom. (0/−2) lies 2.76 eV above the valence-band top and 3.06 eV below the conduction-band bottom. It takes more than one electron at once (negative U), and there the charge −1 lies 0.56 eV higher.", "Counting from the valence-band top, the study from r²SCAN's energies, in HSE06's gap of 5.80 eV on r²SCAN's structure, has (+3/+2) at 0.54 eV; (+2/+1) at 0.79 eV; (+1/0) at 1.13 eV; (0/−2) at 2.58 eV.", "At a charge of −2, it has 2 Ta at 2.11 Å, 4 O at 2.19 to 2.50 Å and 2 Sc at 2.21 to 2.27 Å, and one O atom has moved 0.9 Å away from it. At a charge of 0, it has 1 O at 1.45 Å. At a charge of +1, with one unpaired electron and 81% of the atoms' spin on two O, it has 1 O at 1.33 Å. At a charge of +2, it has 2 O at 1.40 to 1.45 Å. At a charge of +3, with one unpaired electron and 46% of the atoms' spin on one O, it has 2 O at 1.35 Å.", "The defect's own relaxation in HSE06 gained 0.17 eV at +4, 0.18 eV at +3, 0.16 eV at +2, 0.18 eV at +1, 0.05 eV at 0, 0.02 eV at −1 and 0.01 eV at −2.", "At a charge of +1 the defect can capture an electron from the conduction-band bottom, which frees 4.75 eV. The atoms then move, by 3.5 amu^½ Å in mass-weighted distance, and give 1.51 eV to phonons, so the emission peaks at 3.24 eV. Of that relaxation, 0.34 eV is the correction for the cell's size, mostly for the ions' polarisation beyond it. The motion and its forces are only those within the cell. By the forces that set off that motion, the phonons' mean energy is 77 meV, and so the Huang–Rhys factor is 20. That makes the band 0.80 eV wide at half its height in the cold, and 0.85 eV at 300 K. The two states' parabolas cross 1.7 eV up, which is the classical barrier to capture without light. Any error in HSE06's gap passes into these energies. Stiff modes rule the phonons' mean energy, so the Huang–Rhys factor is a lower bound. In our one test, HSE06 put the emission of C in GaN 0.6 eV too low.", "The charge +1 is stable by only 0.03 eV, which is within this method's error, so it may not be stable at all. In the study in r²SCAN, the last hole at a charge of +3 is bound hardly more deeply, if at all, than one that traps itself in the perfect crystal, which gains 0.59 eV with its self-interaction avoided. So it may belong or pass to the host, and that charge may not be stable. In such a compound of Ta, HSE06's gap may be too wide as well as too narrow, and the levels' depths err with it.", "The remaining notes are on the crystal's structure and ground state.", "Learned potentials relaxed some other structures of this formula and put them higher, and DFT didn't calculate them, so one may still be lower."]}, "run_times": {"this_property": ["Our DFT code, r²SCAN single point (12 atoms, 72 k-points): 14 s on 4 vCPUs (AMD EPYC 7R43).", "Our DFT code, HSE06 single point with band energies (12 atoms, 40 k-points, bands at 13 k-points): 68 s on 16 vCPUs (AMD EPYC).", "Our DFT code, r²SCAN single point with band energies (12 atoms, 144 k-points, bands at 4 k-points): 10 s on 4 vCPUs (AMD EPYC).", "Our DFT code, r²SCAN DFPT Γ-point phonons, permittivity and Born charges with their ground state (12 atoms, 72 k-points, further k-points of its own for the field's response): 18 s on 16 vCPUs (AMD EPYC).", "pydefect, finite-size charge corrections, 62 runs: 2 to 5 s each on 4 vCPUs, summing to 2.4 min.", "Its runs, timed or not, include those on the perfect crystal, and the semilocal search for the defect's structures."]}}